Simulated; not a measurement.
{"material": "amorphous Hf₅₆La₂₇Si₁₇ oxynitride with 34% N", "nominal_atomic_percent": {"Hf": 21.59, "La": 10.41, "N": 20.89, "O": 40.56, "Si": 6.55}, "how_its_cells_were_made": "The learned potential PET-MAD-S 1.6 cooled 6 melts of about 99 atoms (starting temperature 4400 to 4500 K) at 96 to 99 K/ps, with its pressure corrected to DFT's, to 45% of their starting temperature, and then to 300 K in a few ps. VASP, in r²SCAN+rVV10 without spin, then relaxed each glass's atoms and volume at 0 K. Springs kept the hot anions from pairing. So fast a quench leaves more disorder than a real glass has, and the composition may really crystallise or unmix.", "cell": "Number 4 of 6. One cell's values scatter about the glass's.", "atoms_in_the_cell": {"Hf": 23, "La": 10, "N": 22, "O": 42, "Si": 7}, "structure": {"method": "A learned potential's quench, last relaxed in r²SCAN+rVV10 by our DFT code.", "cubic_cell_side_angstrom": 11.293, "positions_angstrom": {"Hf": [[3.28, 1.45, 9.14], [9.92, 8.37, 2.89], [0.51, 3.32, 8.74], [0.35, 9.12, 5.46], [2.45, 4.6, 11.26], [0.85, 11.07, 0.65], [10.89, 11.29, 3.45], [1.28, 7.62, 1.3], [0.07, 2.93, 1.32], [4.53, 8.73, 2.14], [5.02, 9.68, 7.82], [7.87, 2.54, 2.75], [0.67, 10.74, 8.87], [3.5, 9.91, 4.92], [9.47, 9.23, 0.1], [1.92, 0.98, 6.18], [2.48, 4.01, 5.58], [5.37, 2.19, 5.69], [9.32, 1.55, 10.36], [10.51, 2.99, 5.03], [11.07, 5.58, 3.78], [2.82, 1.13, 3.15], [3.28, 9.47, 10.28]], "La": [[4.38, 5.18, 2.9], [7.55, 10.79, 4.51], [8.76, 8.65, 7.57], [7.76, 5.21, 5.19], [7.78, 6.2, 1.56], [6.28, 0.03, 10.82], [2.25, 7.24, 7.69], [7.36, 3.81, 8.67], [10.03, 5.88, 10.14], [5.31, 6.46, 10.44]], "N": [[4.26, 8.16, 8.99], [10.69, 3.72, 3.13], [6.89, 9.99, 8.56], [2.3, 8.22, 5.4], [1.49, 1.21, 8.21], [1.91, 5.54, 4.45], [9.92, 9.68, 4.44], [10.82, 10.0, 1.84], [10.38, 4.97, 5.58], [7.48, 1.43, 9.09], [0.28, 5.4, 8.27], [3.08, 7.38, 2.7], [2.61, 3.55, 9.42], [10.59, 7.31, 0.82], [0.94, 1.16, 2.18], [0.53, 7.61, 3.41], [3.9, 2.49, 7.32], [4.49, 4.38, 0.54], [1.4, 10.8, 4.69], [5.5, 9.25, 3.86], [8.48, 11.2, 6.7], [11.02, 10.08, 7.17]], "O": [[0.85, 3.19, 6.67], [8.59, 3.04, 4.77], [9.12, 0.92, 3.25], [4.26, 3.64, 4.71], [5.11, 4.66, 8.87], [10.81, 1.09, 5.82], [2.39, 6.58, 11.18], [11.29, 1.47, 10.98], [5.99, 0.44, 6.74], [4.87, 9.47, 0.3], [10.97, 10.2, 10.48], [2.24, 0.02, 10.43], [1.67, 8.99, 9.07], [6.48, 2.25, 1.14], [8.26, 8.63, 1.7], [7.11, 4.44, 2.93], [3.81, 0.82, 4.95], [1.77, 2.33, 4.58], [1.79, 4.05, 1.72], [2.08, 9.3, 0.68], [8.57, 11.11, 11.22], [10.22, 0.79, 8.55], [4.37, 10.95, 9.27], [7.53, 5.57, 10.53], [9.1, 8.11, 9.81], [4.85, 8.52, 6.15], [9.23, 2.69, 0.88], [6.51, 1.58, 3.99], [8.94, 5.99, 7.57], [9.73, 3.34, 9.26], [3.22, 10.59, 6.85], [0.4, 4.14, 10.86], [4.58, 1.83, 10.76], [3.19, 5.11, 7.18], [5.6, 7.03, 1.5], [7.42, 8.23, 5.61], [5.76, 6.49, 4.53], [9.22, 6.48, 3.46], [10.97, 7.41, 6.58], [3.41, 10.5, 2.81], [6.58, 3.57, 6.5], [4.02, 2.2, 2.04]], "Si": [[4.93, 2.74, 0.78], [10.52, 5.88, 7.02], [10.08, 0.21, 7.01], [7.26, 0.24, 7.85], [5.92, 8.04, 4.99], [2.09, 7.2, 4.07], [3.79, 3.98, 8.21]]}}, "density": {"method": "The volume that VASP's r²SCAN+rVV10 gave after the learned potential's quench.", "known_error": "It was 4% from the measured density (root mean square) in 45 oxide glasses and dense films.", "g_per_cm3": 7.69}, "thermal_conductivity": {"method": "Calculated by the harmonic theory of Allen and Feldman, in r²SCAN+rVV10 without spin, by our plane-wave PAW DFT code. That relaxed the cell's atoms again at its volume, to 0.003 eV/Å, and found its force constants by perturbation theory, at 500 eV and Γ. They were interpolated to 4×4×4 wavevectors, with the long-ranged forces of the Born charges. A mode's diffusivity sums its couplings to the others by the heat flux, and we gave that sum's delta function a Gaussian's standard deviation of 1.1 meV, which is four spacings of the lower half of the modes. The modes have Bose–Einstein statistics, and the structure is frozen at every temperature. Anharmonicity, the long free paths of sound waves, any electrons' heat and a film's interfaces are left out.", "known_error": "It usually reads low, and it failed its check on films. For about 55 bulk oxide glasses at room temperature, it gave a median 0.8 of the measured value, and 0.65 to 1.1 for eight in ten. About a quarter of those were measured as diffusivities, which we multiplied by our own heat capacities. For 19 oxide and nitride films the median was 0.8 too, but that range was 0.5 to 1.6, and it predicted the changes between one laboratory's films no better than assuming none. In–Zn and In–Ga–Zn oxides read 0.45 to 0.75, and no oxide of Hf or Zr could be checked. Other temperatures are nearly unchecked, and the cold values can be much lower still, as Si₃N₄'s was at 100 K.", "at_300_k_w_per_m_k": 0.682, "along_x_y_and_z_at_300_k_w_per_m_k": [0.68, 0.661, 0.706], "by_temperature_w_per_m_k": {"100 K": 0.356, "150 K": 0.477, "200 K": 0.568, "250 K": 0.634, "300 K": 0.682, "400 K": 0.743, "500 K": 0.776, "600 K": 0.797}}, "dielectric_response": {"method": "Perturbation theory in r²SCAN+rVV10 by our DFT code, on a shifted 2×2×2 mesh, with the ions' part from the harmonic modes at Γ. One soft mode can dominate that part in a cell.", "known_error": "These weren't themselves checked against measurements. In 356 oxide cells both constants were a median 2% above those of a method in VASP, whose static constant erred by about 25% against measured oxides. That one was 1.6 to 1.8 times too high for five of nine films with much La or Zr, and only 0.4 to 0.6 of the four highest measured constants, those of Nb₂O₅, SrTa₂O₆, LaLuO₃ and a bismuth borate.", "electronic_dielectric_constant": 4.78, "static_dielectric_constant": 19.7, "mean_born_charges_e": {"Hf": 4.67, "La": 4.23, "N": -2.98, "O": -2.55, "Si": 3.28}}, "run_times": ["r²SCAN+rVV10 relaxation, perturbation theory with a field and Allen–Feldman sums in our DFT code (104 atoms): 714 s on 16 vCPUs (AMD EPYC)."]}